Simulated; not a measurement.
{"formula": "AgBi3O2(PO4)2", "space_group": "P1", "property": "point defect", "of": {"defect": "Sr on Ag's site"}, "method": {"name": "HSE06 supercell at one k-point, with the atoms held where r²SCAN left them after a search in PBEsol, and corrected for its size", "program": "VASP 6.6.1, with our DFT code for the band gap and the permittivities, and pydefect 0.10.1 for the correction"}, "notes": ["Charges from +1 to −1 were calculated, in a supercell of 80 atoms whose images lie 10.8 Å apart. There, at one mean-value k-point, away from Γ, VASP relaxed eleven defect structures with PBEsol, and then, with r²SCAN, the best at each charge that the defect held. A relaxation stops, often at its first step in the second functional, once it is predicted to gain under 4 meV more in the first or 8 meV in the second, and that gain is counted. One that runs out of steps may have up to 50 meV left. The size correction (after Kumagai and Oba) uses a static permittivity of 17 to 32 by axis.", "This Sr has its usual valence at a charge of +1, so at −1 the last electrons may be trapped on the host's atoms beside it. Only the nearest neighbours are listed, so longer bonds may be left out.", "In such a compound of Bi, HSE06's gap may be too wide as well as too narrow, and the levels' depths err with it.", "The remaining notes are on the crystal's structure and ground state.", "r²SCAN puts Cu's and Ag's filled d levels too high, so such a compound's gap is typically 0.8 to 1.5 eV too narrow, and can close.", "With spin–orbit coupling a gap in r²SCAN is usually too narrow, so it needn't be nearer the real one than the gap without."], "caution": "Some of these results are doubtful; see the notes after them.", "values": {"host_band_gap_eV": 3.72, "stable_charges": null, "transition_levels": [{"charges": "+1/-1", "above_valence_band_eV": null, "below_conduction_band_eV": null}]}, "structure": {"cell": {"a": 5.673, "b": 6.636, "c": 6.885, "alpha": 105.64, "beta": 109.56, "gamma": 99.34}, "sites": [["Ag", "1a", 0, 0, 0], ["Bi", "1a", 0.18, 0.5857, 0.072], ["Bi", "1a", 0.4304, 0.1922, 0.7336], ["Bi", "1a", 0.7499, 0.4104, 0.327], ["P", "1a", 0.3911, 0.6506, 0.6555], ["P", "1a", 0.8098, 0.9665, 0.4295], ["O", "1a", 0.2112, 0.6411, 0.4251], ["O", "1a", 0.2132, 0.5123, 0.7303], ["O", "1a", 0.3527, 0.3189, 0.064], ["O", "1a", 0.5036, 0.8876, 0.8157], ["O", "1a", 0.5965, 0.0818, 0.4408], ["O", "1a", 0.6054, 0.5406, 0.6436], ["O", "1a", 0.6696, 0.7254, 0.2754], ["O", "1a", 0.8249, 0.3502, 0.0138], ["O", "1a", 0.9751, 0.0839, 0.3334], ["O", "1a", 0.9912, 0.9746, 0.6555]], "relaxed_in": "r²SCAN", "starting_structure": "a guess, made by putting other elements into another crystal's structure, and relaxing or resizing it with learned potentials"}, "ground_state": {"method": "r²SCAN", "program": "our DFT code", "energy_above_hull_meV_per_atom": 5, "magnetic_order": "none"}, "notes_on_the_results": {"notes": ["VASP then ran HSE06 on four of the defect's structures and on the perfect cell, with the atoms held. Those are the states that were stable in r²SCAN or might become so, and the hybrid hasn't tested any other charge. The valence-band top is the perfect cell's highest level, moved by r²SCAN's step from its k-point to the true top, and the gap of 3.7 eV is HSE06's by our DFT code. These values leave out spin–orbit coupling, which narrows the ground state's gap by 0.46 eV.", "As the Fermi level rises through the gap, the defect's charge seems to go from +1 to −1. (+1/−1) isn't settled: at a charge of 0, the study in r²SCAN, with self-interaction taken out, traps its electron, and the hybrid binds it less than that study does, and by under 0.6 eV if at all, on a structure from that study. Whatever that state's energy, the charges +1 and −1 cross 3.06 eV above the valence-band top and 0.67 eV below the conduction-band bottom, so the donor level is at least that deep. The charge of −1 may not be stable at all, since the state at a charge of 0 may lie lower.", "Counting from the valence-band top, the study from r²SCAN's energies, in the same gap, has (+1/0) at 2.80 eV; (0/−1) unsettled at 3.32 eV. That study's energy at a charge of 0 isn't plain r²SCAN's, whose self-interaction tends to spread a carrier. The trapped electron's energy is taken from its orbital, as calculated in the same structure without that carrier.", "At a charge of +1, it has 5 O at 2.37 to 2.56 Å, where Ag had 5 O at 2.27 to 2.66 Å. At a charge of −1, it has 6 O at 2.40 to 2.80 Å, where Ag had 5 O at 2.27 to 2.66 Å, and one O atom has moved 1.1 Å off its site.", "With self-interaction taken out, the study in r²SCAN traps an electron 0.92 eV from the conduction-band bottom, at a charge of 0. Methods can differ by half an eV or more on such a carrier, even on one structure.", "At a charge of −1 the extra electrons spread widely from each of the search's usual starting structures that settled in PBEsol, whose conduction band lies too low. So four distorted starting structures were relaxed again at a k-point where that band lies 0.33 eV higher. The lowest structure that kept those electrons localised was relaxed in r²SCAN at the usual k-point, and kept them there too.", "These further numbers aren't settled. A state at a charge of 0 isn't counted, since a carrier is bound less than in r²SCAN with its self-interaction taken out. If it is counted, then by HSE06's own states, at +1, 0 and −1, the metastable (+1/0) lies 0.56 eV below the conduction-band bottom."], "on_the_method": {"known_error": "Twenty donors' levels were 0.13 eV from measured ones on average, but the eight deeper than 0.1 eV were 0.3 off and the worst 1.2."}}, "run_times": {"this_property": ["Our DFT code, r²SCAN single point (16 atoms, 48 k-points): 19 s on 4 vCPUs (AMD EPYC).", "Our DFT code, HSE06 single point with band energies (16 atoms, 48 k-points, bands at 3 k-points): 3.0 min on 16 vCPUs (AMD EPYC).", "Our DFT code, r²SCAN single point with band energies (16 atoms, 100 k-points, bands at 4 k-points): 12 s on 16 vCPUs (AMD EPYC).", "Our DFT code, r²SCAN DFPT Γ-point phonons, permittivity and Born charges with their ground state (16 atoms, 80 k-points, further k-points of its own for the field's response): 92 s on 16 vCPUs (AMD EPYC).", "pydefect, finite-size charge corrections, 18 runs: 2 to 5 s each on 4 vCPUs (AMD EPYC), summing to 51 s.", "Its runs, timed or not, include those on the perfect crystal, and the semilocal search for the defect's structures."]}}